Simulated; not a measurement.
{"formula": "PbSO4", "space_group": "Pnma", "property": "effective masses", "method": {"name": "r²SCAN without spin–orbit coupling or phonons, as the bare bands' conductivity masses, averaged over each edge's carriers at 300 K", "program": "The DFT code and BoltzTraP2 26.3.1", "known_error": "Without spin–orbit coupling, masses in compounds of Tl, Pb, Bi, Po or At can be far off, and in our tests on two lead chalcogenides were about four times the measured ones or more."}, "notes": ["A carrier's mass is the harmonic mean over directions.", "The distance to the next band is the least at one k-point, among the states within 0.1 eV of the edge.", "Spin–orbit coupling on its heavy atoms can change the masses markedly.", "Coordinates of k are in the reciprocal axes of the conventional cell.", "The remaining notes are on the crystal's structure and ground state.", "The gap in r²SCAN is typically 20 to 30% too narrow, by our tests.", "With spin–orbit coupling a gap in r²SCAN is usually too narrow, so it needn't be nearer the real one than the gap without."], "values": {"electron_mass_mₑ": 0.82, "electron_masses_by_direction_mₑ": {"along a": 0.62, "along c": 0.89, "along b": 1.1}, "electron_density_of_states_mass_mₑ": 1.4, "effective_density_of_conduction_states_at_300_K_per_cm3": 4.4e+19, "conduction_bottom_at": "zone-boundary point k = (0, 0.5, 0.5)", "distance_to_the_next_conduction_band_eV": 0.0, "hole_mass_mₑ": 1.6, "hole_masses_by_direction_mₑ": {"along a": 1.2, "along c": 1.3, "along b": 5.7}, "hole_density_of_states_mass_mₑ": 3.0, "effective_density_of_valence_states_at_300_K_per_cm3": 1.3e+20, "valence_top_at": "near k = (0, 0.22, 0)", "distance_to_the_next_valence_band_eV": 0.01}, "structure": {"cell": {"a": 8.456, "b": 5.417, "c": 6.983}, "sites": [["Pb", "4c", 0.1914, 0.25, 0.1696], ["S", "4c", 0.065, 0.25, 0.6822], ["O", "4c", 0.1957, 0.25, 0.5408], ["O", "4c", 0.4087, 0.25, 0.9081], ["O", "8d", 0.0815, 0.0264, 0.806]], "relaxed_in": "r²SCAN", "starting_structure": "a measured one from the Crystallography Open Database"}, "ground_state": {"method": "r²SCAN", "program": "dft", "energy_above_hull_meV_per_atom": 0, "magnetic_order": "none"}, "notes_on_the_results": {"notes": ["Two bands meet at the conduction bottom, to within 5 meV."]}, "run_times": {"this_property": ["r²SCAN single point with band energies, 6 runs (24 atoms, 36 k-points): from 8 s (bands at 39 k-points) to 27 s (bands at 320 k-points) on 16 vCPUs (AMD EPYC), summing to 1.7 min.", "r²SCAN single point with band energies (24 atoms, 36 k-points, bands at 2 k-points): 10 s on 4 vCPUs (AMD EPYC).", "BoltzTraP2, band interpolation and Boltzmann transport (24 atoms, 7 bands, 518 irreducible k-points): 12 s on 4 vCPUs (AMD EPYC).", "Together these used 28 vCPU-minutes."]}}